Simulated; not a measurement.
{"formula": "OsSi", "space_group": "P2_13", "property": "electronic permittivity and Born charges", "method": {"name": "HSE06 perturbation theory, with the ions held, on the structure from r²SCAN", "program": "dft", "known_error": "In our tests of HSE06 on 19 crystals without moments, the electronic permittivity was typically 2% from the measured one, and at worst 35% too low."}, "notes": ["The indices and the reflectance, at normal incidence, hold well below the gap and above the vibrations, and the polarisability is by Clausius and Mossotti's relation.", "Tensors have x along a and y in the plane of a and b, and a Born tensor is that of the atom at its site's listed position, with a row for each direction of the field.", "The structure's stability wasn't tested in HSE06.", "The remaining notes are on the crystal's structure and ground state.", "In an intermetallic compound, boride, carbide or silicide of a transition metal, the gap in r²SCAN can be too wide as well as too narrow.", "With spin–orbit coupling a gap in r²SCAN is usually too narrow, so it needn't be nearer the real one than the gap without."], "caution": "Some of these results are doubtful; see the notes after them.", "structure": {"cell": {"a": 4.758}, "sites": [["Os", "4a", 0.1264, 0.1264, 0.1264], ["Si", "4a", 0.4145, 0.4145, 0.4145]], "relaxed_in": "r²SCAN", "starting_structure": "a measured one from the Crystallography Open Database"}, "values": {"electronic_permittivity": 17.1, "refractive_index": 4.13, "principal_refractive_indices": [4.132, 4.132, 4.132], "birefringence": 0.0, "reflectance_below_the_gap": 0.372, "electronic_polarisability_Å3_per_formula_unit": 5.42, "electronic_permittivity_tensor": [[17.1, 0, 0], [0, 17.1, 0], [0, 0, 17.1]], "born_charges_e": [{"site": "Os", "mean": -4.29, "tensor": [[-4.29, 0.72, 0], [0, -4.29, 0.72], [0.72, 0, -4.29]]}, {"site": "Si", "mean": 4.29, "tensor": [[4.29, 0.19, 0.44], [0.44, 4.29, 0.19], [0.19, 0.44, 4.29]]}]}, "ground_state": {"method": "r²SCAN", "program": "dft", "energy_above_hull_meV_per_atom": 0, "magnetic_order": "none"}, "notes_on_the_results": {"notes": ["Where the gap without exact exchange is narrow or closed, as it is here, HSE06's electronic permittivity can be far off.", "Spin–orbit coupling more than halves the gap in r²SCAN, so these values, which leave it out, may be far off."]}, "run_times": {"this_property": ["HSE06 single point (8 atoms, 5×5×5 k-mesh): 16 s on 16 vCPUs (AMD EPYC).", "HSE06 DFPT permittivity and Born charges with their ground state (8 atoms, 5×5×5 k-mesh, further k-points of its own for the field's response): 53 s on 16 vCPUs (AMD EPYC).", "Together these used 18 vCPU-minutes."]}}